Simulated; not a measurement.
{"formula": "Sc3In3ZrSe8", "space_group": "R-3m", "property": "point defect", "of": {"defect": "Sc vacancy"}, "method": {"name": "r²SCAN+rVV10 supercell at one k-point, searched from several starting structures in PBEsol, corrected for its size, and set against HSE06's band edges", "program": "VASP 6.6.1, with our DFT code for the band edges and the permittivity, and pydefect 0.10.1 for the correction", "known_error": "This sort of defect wasn't checked systematically, but donors' levels deeper than 0.1 eV were 0.4 eV from measured ones on average, and anion vacancies' 0.6 eV; formation energies were 0.5 eV off for Schottky and Frenkel pairs, nearly all in halides, and a like calculation of neutral oxygen vacancies was 0.8 eV off; those tests had no host whose gap r²SCAN closes."}, "notes": ["Charges from +1 to −3 were calculated, in a supercell of 60 atoms whose images lie 11.7 Å apart. There, at one mean-value k-point, away from Γ, VASP relaxed 26 defect structures with PBEsol, and then, with r²SCAN+rVV10, the best at each charge that the defect held. A relaxation stops, often at its first step in the second functional, once it is predicted to gain under 4 meV more in the first or 8 meV in the second, and that gain is counted. One that runs out of steps may have up to 50 meV left. The size correction (after Kumagai and Oba) uses a static permittivity of 26 to 39 by axis, from our DFT code's perturbation theory with r²SCAN. That functional gives this crystal next to no gap, so the permittivity is a rough one, from a coarse k-mesh that avoids the points of high symmetry, and with the response to a field in HSE06.", "At a charge of −1 or above, the vacancy's holes can bond the anions around it in many ways. So further starting structures brought those anions together, or moved one towards the empty site. The most promising new structures, if any, were also relaxed in r²SCAN+rVV10, and count where it finds them clearly lower. A still lower one isn't ruled out."], "caution": "Some of these results are doubtful; see the notes after them.", "values": {"host_band_gap_eV": 0.29, "stable_charges": [0, -1, -2, -3], "further_charges_may_be_stable": true, "transition_levels": [{"charges": "0/-1", "above_valence_band_eV": 0.0, "below_conduction_band_eV": 0.29, "kind": "shallow acceptor"}, {"charges": "-1/-2", "above_valence_band_eV": 0.01, "below_conduction_band_eV": 0.28, "kind": "shallow acceptor"}, {"charges": "-2/-3", "above_valence_band_eV": 0.03, "below_conduction_band_eV": 0.26, "kind": "shallow acceptor"}], "formation_energy_with_fermi_level_at_valence_band_top_eV": {"0": 1.1, "-1": 1.1, "-2": 1.12, "-3": 1.15}, "formation_energy_with_fermi_level_in_mid_gap_eV": 0.71, "growth_for_these_energies": {"favours_the_defect": "most", "chemical_potentials_from_elements_at_0_K_eV": {"Sc": -2.98}, "in_equilibrium_with": ["the phases into which the crystal would decompose, in its place", "elemental In", "solid InSe from the Materials Project", "solid Sc₂Se₃ from the Materials Project"]}}, "structure": {"cell": {"a": 7.719, "c": 22.773}, "sites": [["Sc", "9d", 0.5, 0, 0.5], ["In", "9e", 0.5, 0, 0], ["Zr", "3b", 0, 0, 0.5], ["Se", "6c", 0, 0, 0.2335], ["Se", "18h", 0.1662, 0.8338, 0.568]], "relaxed_in": "r²SCAN+rVV10", "starting_structure": "a calculated one from the Alexandria database"}, "ground_state": {"method": "r²SCAN+rVV10", "program": "our DFT code", "energy_above_hull_meV_per_atom": 26, "magnetic_order": "none"}, "notes_on_the_results": {"notes": ["Aligned by the mean electrostatic potential, HSE06's valence-band top lies 0.07 eV below r²SCAN+rVV10's, and its conduction-band bottom 0.24 eV above r²SCAN+rVV10's, whose bands overlap by 0.02 eV with the supercell's settings. Since its bands meet or nearly do, r²SCAN+rVV10's edges needn't be the same states as HSE06's, so whatever rests on them is rough. Unless it is said below, a deep level stays put while those edges move, so its depth changes by that edge's shift.", "The level (0/−1) is shallow: no deeper state of its hole was found by a search that began in PBEsol, and a hydrogen-like model with a calculated band mass of 0.22 free-electron masses binds it by under 0.01 eV. The level (−1/−2) is shallow: no deeper state of its hole was found by a search that began in PBEsol, and a hydrogen-like model with a calculated band mass of 0.22 free-electron masses binds it by roughly 0.014 eV. The level (−2/−3) is shallow: no deeper state of its hole was found by a search that began in PBEsol, and a hydrogen-like model with a calculated band mass of 0.22 free-electron masses binds it by roughly 0.031 eV.", "At a charge of −3, its 6 nearest Se (at first 2.71 Å away) move about 0.05 Å outwards.", "These energies put the crystal 26 meV per atom above its competing phases of other formulas, which is within the functional's error, so it is taken as level with them, which narrows the chemical potentials' range or fixes them.", "With the Fermi level at the valence-band top, In on Sc's site and a distant vacancy of In together cost 0.5 eV less, so there this vacancy may turn into such a pair.", "With the Fermi level at the valence-band top, the formation energy is 3.29 eV at a charge of +1. By these runs that charge is never stable, and in a larger cell the defect may not keep it.", "With so narrow a gap in r²SCAN the bands are far from parabolic, so the band mass is rough, and so is a shallow level's depth.", "The remaining notes are on the crystal's structure and ground state.", "The ground state's bands, in r²SCAN+rVV10, touch or overlap only slightly, and that functional can close a real gap."]}, "run_times": {"this_property": ["Our DFT code, r²SCAN single point, 2 runs (15 atoms): 10 s (25 k-points) and 17 s (100 k-points) on 4 vCPUs (AMD EPYC).", "Our DFT code, r²SCAN single point (15 atoms, 245 k-points): 9 s on 16 vCPUs (AMD EPYC).", "Our DFT code, r²SCAN single point with band energies, 2 runs (15 atoms, 4×4×4 k-mesh): 11 s (bands at 51 k-points) and 30 s (bands at 249 k-points) on 16 vCPUs (AMD EPYC).", "Our DFT code, r²SCAN single point with band energies, 2 runs (15 atoms, 4×4×4 k-mesh): 16 s (bands at 7 k-points) and 23 s (bands at 17 k-points) on 4 vCPUs (AMD EPYC).", "Our DFT code, HSE06 single point with band energies, 2 runs (15 atoms, 50 k-points): 2.0 min (bands at 1 k-point) and 4.1 min (bands at 3 k-points) on 16 vCPUs.", "Our DFT code, r²SCAN single point with band energies (15 atoms, 4×4×4 k-mesh, bands at 4 k-points): 20 s on 4 vCPUs (Intel Xeon).", "Our DFT code, r²SCAN DFPT permittivity and Born charges with their ground state (15 atoms, 25 k-points): 6.4 min on 16 vCPUs (Intel Xeon).", "Our DFT code, HSE06 DFPT permittivity and Born charges with their ground state (15 atoms, 25 k-points): 63 min on 32 vCPUs (Intel Xeon).", "Our DFT code, r²SCAN DFPT Γ-point phonons with their ground state (15 atoms, 25 k-points): 32 min on 16 vCPUs (Intel Xeon).", "pydefect, finite-size charge corrections, 29 runs: 2 to 3 s each on 4 vCPUs, summing to 69 s.", "Its runs, timed or not, include those on the perfect crystal, and any on an element, but not those behind its hull of competing phases."]}}